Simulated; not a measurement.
{"formula": "ScHfWO6", "space_group": "P4_2nm", "property": "magnetic ordering temperature, exchange couplings and magnons", "method": {"name": "r²SCAN+U (U = 3 eV on W) fit to collinear orders' energies, with a classical Monte Carlo", "program": "The DFT code and UppASD 6.0.2", "known_error": "On oxides and fluorides with a U it was mostly too low, and came within a quarter of the measured ordering temperature for 7 of 9 in our first test but only 1 of 11 in a second, where it gave 0.1 to 2 times the measured one, and it was far too high for a ferromagnetic iodide."}, "notes": ["These values belong to the calculated collinear order, which may well not be the real one, and another order would have others.", "The couplings are from the energies of collinear orders, with the relaxed crystal held. 12 runs were made, in cells of up to 36 atoms. The k-meshes have 24 to 75 points.", "The Curie–Weiss temperature is much rougher than an ordering temperature, and can have the wrong sign where couplings compete.", "A coupling's neighbours are the number of such pairs that an atom of its first site has, on average.", "With the same couplings, quantum spins S would have mean-field and Curie–Weiss temperatures (S + 1)/S times as large as these classical ones.", "With a U the couplings and magnons may still be too strong. Classical spins order too low, which can hide that in the temperature.", "The values leave out spin–orbit coupling.", "The remaining notes are on the crystal's structure and ground state.", "The gap in r²SCAN+U may be too narrow, but a U on Mo or W can also open a gap in a crystal that is really a metal.", "The magnetic orders were compared without spin–orbit coupling, which is strong on W, and can change which is lowest.", "r²SCAN+U can choose the wrong magnetic order, or give one to a crystal that really has none.", "A U can give moments to a compound with one d electron that really has none, as it does the metal SrVO₃, and VO₂, whose ions really pair."], "caution": "Some of these results are doubtful; see the notes after them.", "structure": {"cell": {"a": 4.743, "c": 9.585}, "sites": [["Sc", "2a", 0, 0, 0], ["Hf", "2a", 0, 0, 0.3393], ["W", "2a", 0, 0, 0.67], ["O", "4c", 0.1912, 0.1912, 0.5079], ["O", "4c", 0.1934, 0.1934, 0.8303], ["O", "4c", 0.2123, 0.2123, 0.1732]], "relaxed_in": "r²SCAN+U (U = 3 eV on W)", "starting_structure": "a calculated one from the Alexandria database"}, "values": {"neel_temperature_K": null, "mean_field_temperature_K": null, "curie_weiss_temperature_K": -6.3, "model_keeps_the_order": null, "magnon_bandwidth_meV": null, "mean_spins_with_what_they_induce_μB": {"W": 1.0}, "chief_couplings": [{"pair": "W–W", "distance_Å": 5.85, "neighbours": 8, "spins": "half opposed", "J_meV": 0.1}, {"pair": "W–W", "distance_Å": 6.71, "neighbours": 2, "spins": "opposed", "J_meV": -1.23}]}, "ground_state": {"method": "r²SCAN+U", "program": "dft", "energy_above_hull_meV_per_atom": 33, "magnetic_order": "antiferromagnetic"}, "notes_on_the_results": {"notes": ["They are fitted to E = −Σ J e·e over pairs of unit vectors, so a positive J favours parallel spins. There are 4 couplings, out to 6.7 Å, which take in those of longer bonds. Of the couplings, 1 is too small to tell from none, and taken as none. The fit misses the energies by 0.01 meV per spin, where those energies span 2.9 meV per spin.", "All of one atom's couplings add up to: W +2.47 meV. In such a sum each counts as positive where it favours this order. In the model, parallel spins lie 2.1 meV per spin above this order, with the structure held.", "Cooled in UppASD, the model ends in a spiral or canted state, 0.02 meV per spin below this order. That gain is 1.4% of the cooled state's energy. In that state the W–W pairs at 5.85 Å that are opposed in this order have a mean cosine of +0.08, and the W–W pairs at 5.85 Å that are parallel in this order have a mean cosine of +0.08. The gain is under twice what the fit misses its own energies by, so it doesn't show which state is really lower.", "In a classical Monte Carlo (UppASD) the cooled state orders at 1.0 K, against 9.7 K in mean field. Since that state isn't the collinear order that was calculated, neither of its temperatures is given as a value. In one direction its order has next to no stiffness, since its layers or chains are hardly coupled or since couplings cancel, and a lone layer or chain of such spins never quite orders. So the Monte Carlo's figure is only an estimate: the temperature at which the order spreads across the finite sample that was simulated, or across one of its layers. Whether and where the real crystal orders would depend on its anisotropy and on quantum fluctuations, which are left out."]}, "run_times": {"this_property": ["r²SCAN+U single point, 4 runs (36 atoms, spin-polarised): from 28 s (24 k-points) to 31 s (36 k-points) on 16 vCPUs (AMD EPYC), summing to 2.0 min.", "r²SCAN+U single point, 8 runs (spin-polarised): from 30 s (18 atoms, 75 k-points) to 79 s (36 atoms, 24 k-points) on 4 vCPUs (AMD EPYC), summing to 8.1 min.", "UppASD, classical Heisenberg Monte Carlo temperature scan with the model's ground state (4 spins and 20 couplings per cell, supercells of some thousands of spins): 67 s on 16 vCPUs (AMD EPYC).", "Together these used 82 vCPU-minutes."]}}